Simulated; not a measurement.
{"formula": "BeF2", "space_group": "P3_121", "property": "phonon spectrum", "method": {"name": "harmonic phonons by finite displacements in r²SCAN", "program": "The DFT code for the forces and phonopy 4.13 for the dynamical matrices, with our own scripts for the force constants, their interpolation and the sums", "known_error": "In our tests of r²SCAN on insulators without moments, the highest optical frequency at Γ, without any longitudinal shift, was typically 1.3% from the measured one (91 crystals) and the entropy at 298 K 1.2% (62), with nine in ten within about 6 and 4%, but one soft polar mode was 30% too low. Those tests had phonopy's usual interpolation, and not this one, which hasn't been tested against measurement. It's least sure for the softest sound waves, which it can make too stiff or too soft, and so for the displacements, above all in layers, chains or molecules."}, "notes": ["The force constants are from frozen waves at 4 distinct wavevectors, on a superlattice that is at least 9 Å across.", "The LO–TO splitting is from Born charges and ε∞ found by perturbation theory with r²SCAN.", "The optical frequencies at Γ are without the shift of the longitudinal modes.", "On a superlattice under 10 Å across the displacements may be off by 5% or more, since it has few of the long waves on which they rest.", "The sums over the modes are given whether or not the crystal survives to each temperature, and leave out anharmonicity and thermal expansion.", "An instability between the calculated wavevectors could be missed, as could a weak one to a uniform strain.", "The Debye temperature is that of a Debye spectrum with the same mean frequency, and can lie far from the usual one, which rests on the sound waves.", "The remaining notes are on the crystal's structure and ground state.", "The gap of a halide in r²SCAN is typically 25 to 35% too narrow, by our tests."], "values": {"has_imaginary_modes": false, "highest_frequency_cm-1": 995, "optical_frequencies_at_gamma_cm-1": [97, 97, 180, 196, 196, 268, 308, 308, 311, 370, 388, 388, 427, 600, 600, 764, 764, 766, 767, 820, 820, 826, 878, 878], "highest_longitudinal_frequency_at_gamma_cm-1": 995, "frequencies_at_zone_boundary_cm-1": {"A": [47, 105, 105, 131, 150, 150, 153, 212, 212, 314, 317, 317, 347, 403, 403, 482, 482, 699, 761, 767, 767, 808, 812, 823, 823, 958, 958], "M": [52, 104, 106, 111, 138, 183, 224, 249, 255, 269, 299, 315, 335, 386, 407, 423, 548, 612, 762, 767, 772, 826, 826, 844, 868, 915, 954], "L": [54, 56, 104, 138, 147, 190, 224, 242, 252, 270, 298, 318, 343, 372, 391, 454, 522, 607, 764, 766, 767, 823, 833, 855, 885, 900, 932]}, "dispersion_cm-1": {"(ζ, 0, 0)": {"ζ = 0": [0, 0, 0, 97, 97, 180, 196, 197, 268, 308, 309, 311, 370, 388, 413, 427, 600, 600, 764, 766, 767, 819, 820, 826, 867, 878, 995], "ζ = 1/4*": [52, 69, 78, 105, 131, 170, 199, 223, 260, 282, 312, 326, 357, 380, 418, 420, 571, 604, 763, 767, 772, 812, 833, 854, 861, 879, 981], "ζ = 1/2": [52, 104, 106, 111, 138, 183, 224, 249, 255, 269, 299, 315, 335, 386, 407, 423, 548, 612, 762, 767, 772, 826, 826, 844, 868, 915, 954]}, "(ζ, ζ, 0)": {"ζ = 0": [0, 0, 0, 97, 97, 180, 196, 197, 268, 308, 309, 311, 370, 388, 413, 427, 600, 600, 764, 766, 767, 819, 820, 826, 867, 878, 995], "ζ = 1/3*": [65, 99, 99, 158, 158, 176, 225, 233, 233, 293, 303, 303, 320, 388, 388, 490, 490, 629, 770, 770, 772, 819, 819, 843, 909, 909, 924], "ζ = 1/2": [52, 104, 106, 111, 138, 183, 224, 249, 255, 269, 299, 315, 335, 386, 407, 423, 548, 612, 762, 767, 772, 826, 826, 844, 868, 915, 954]}, "(0, 0, ζ)": {"ζ = 0": [0, 0, 0, 97, 97, 180, 196, 196, 274, 308, 308, 311, 370, 388, 388, 449, 600, 600, 764, 764, 767, 820, 820, 826, 878, 878, 993], "ζ = 1/4*": [42, 72, 77, 102, 107, 174, 180, 214, 235, 306, 313, 320, 365, 381, 405, 458, 532, 665, 762, 766, 767, 812, 822, 825, 837, 919, 984], "ζ = 1/2": [47, 105, 105, 131, 150, 150, 153, 212, 212, 314, 317, 317, 347, 403, 403, 482, 482, 699, 761, 767, 767, 808, 812, 823, 823, 958, 958]}}, "density_of_states": {"bin_width_cm-1": 50, "percent_of_modes": [0, 9, 7, 7, 8, 6, 9, 8, 3, 3, 3, 1, 3, 0, 0, 11, 10, 6, 4, 2]}, "mean_frequency_cm-1": 464, "mean_frequency_by_element_cm-1": {"Be": 711, "F": 340}, "debye_temperature_of_the_mean_frequency_K": 889, "widest_gap_cm-1": 62, "branch_groups": [{"branches": 18, "range_cm-1": [0, 699], "kinetic_energy_percent": {"F": 87, "Be": 13}}, {"branches": 3, "range_cm-1": [761, 775], "kinetic_energy_percent": {"Be": 61, "F": 39}}, {"branches": 6, "range_cm-1": [808, 995], "kinetic_energy_percent": {"Be": 82, "F": 18}}], "zero_point_energy_meV_per_atom": 86.2, "vibrational_free_energy_meV_per_atom": {"50 K": 86, "100 K": 84, "200 K": 76, "298 K": 62, "600 K": -15, "1000 K": -168}, "vibrational_entropy_J_per_K_mol_atoms": {"50 K": 1.4, "100 K": 4.6, "200 K": 11.3, "298 K": 17.1, "600 K": 30.7, "1000 K": 42.4}, "isochoric_heat_capacity_J_per_K_mol_atoms": {"50 K": 2.8, "100 K": 6.8, "200 K": 12.6, "298 K": 16.5, "600 K": 21.9, "1000 K": 23.7}, "isochoric_specific_heat_at_298_K_J_per_g_K": 1.05, "mean_on_site_force_constant_N_per_m": {"Be": 300, "F": 190}, "rms_displacement_along_one_axis_at_298_K_Å": {"Be": 0.103, "F": 0.131}, "rms_displacement_along_one_axis_at_0_K_Å": {"Be": 0.063, "F": 0.067}, "rms_displacement_by_axis_at_298_K_Å": {"Be": {"c": 0.1, "perpendicular to c": 0.105}, "F": {"c": 0.128, "perpendicular to c": 0.133}}}, "measured": ["The measured heat capacity is 17.28 J/(K·mol of atoms), at 298.15 K, by adiabatic calorimetry (Taylor, RI 6664, 1965).", "The measured standard entropy is 17.78 J/(K·mol of atoms), at 298.15 K, by adiabatic calorimetry (Taylor, RI 6664, 1965).", "A measured heat capacity is at constant pressure, and so tends to lie above one at constant volume. It also includes any share of the spins and of the conduction electrons.", "A measured entropy includes any share of the spins and of the conduction electrons, and what expansion adds, which a value at a fixed volume leaves out.", "Measured on BeF2 (amorphous): Debye temperature 390 K (low-temperature limit).", "Measured: heat capacity 51.84 J/(mol K) (298.15 K, adiabatic calorimetry).", "Measured: heat capacity 51.81 J/(mol K) (298.15 K, evaluated compilation).", "Measured: standard entropy 53.35 J/(mol K) (quartz type, 298 K).", "Measured: standard entropy 53.4 J/(mol K) (298.15 K, evaluated compilation).", "Measured: standard entropy 53.4 J/(mol K), or 17.8 J/(K·mol of atoms) (298.15 K, evaluated compilation)."], "structure": {"cell": {"a": 4.68, "c": 5.139}, "sites": [["Be", "3a", 0.4631, 0, "1/3"], ["F", "6c", 0.1339, 0.7213, 0.4441]], "relaxed_in": "r²SCAN", "starting_structure": "a measured one from the Crystallography Open Database"}, "ground_state": {"method": "r²SCAN", "program": "dft", "energy_above_hull_meV_per_atom": 0, "magnetic_order": "none"}, "notes_on_the_results": {"notes": ["For the interpolation, each force constant, apart from the dipoles' part, which is summed by Ewald's method, is shared among its pair's periodic images, with weights that fall as the seventh power of their distance, and the shares are then adjusted to meet Born and Huang's conditions of rotational invariance and zero stress. That leaves the modes at the superlattice's own wavevectors as they were calculated.", "The zone's boundary is listed only where a wave doubles the cell. The softest mode there has 89% of its kinetic energy on F and 11% on Be, and moves the atoms mostly perpendicular to c. F moves furthest.", "The dispersion's lines are in the reciprocal axes of the conventional cell, and run from Γ up to the wave that doubles the primitive cell. A point with * is interpolated, which is least sure for the lowest branches, and can make a real mode imaginary, or an imaginary one real. At ζ = 0 the longitudinal modes have their shift for that direction. On a superlattice under 10 Å across, a low mode with * can be off by half or more, as one was in our test of HfVGe."]}, "run_times": {"this_property": ["r²SCAN single point, 44 runs: from 8 s (9 atoms, 144 k-points) to 18 s (18 atoms, 72 k-points) on 4 vCPUs (AMD EPYC), summing to 11 min.", "r²SCAN DFPT permittivity and Born charges with their ground state (9 atoms, 5×5×5 k-mesh, further k-points of its own for the field's response): 6 s on 4 vCPUs (Intel Xeon 6975P-C).", "phonopy, phonon spectrum and thermal properties from given force constants (9 atoms): 3 s on 4 vCPUs (Intel Xeon).", "phonopy, phonon spectrum and thermal properties from given force constants (9 atoms): 14 s on 1 vCPU (Intel Xeon).", "phonopy, phonon density of states from given force constants (9 atoms): 6 s on 1 vCPU (Intel Xeon).", "phonopy, phonon dispersion from given force constants (9 atoms): 1 s on 1 vCPU (Intel Xeon).", "Together these used 43 vCPU-minutes."]}}